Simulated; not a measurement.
{"formula": "Pd7In5", "space_group": "C2/m", "property": "optical response and colour of a metal", "method": {"name": "r²SCAN", "program": "dft", "known_error": "In our tests on 21 metals, its reflectance near 633 nm missed the measured one by 4 percentage points in the median, but by 19 to 28 in copper, TiN and AuAl₂, and in an earlier test by 38 in VN."}, "notes": ["The spectrum is that of independent particles, without local fields or spin–orbit coupling. The free electrons' damping isn't calculated, but taken as 0.1 eV. The transitions between bands are smeared by 0.1 eV, and their lifetimes, which would smooth peaks and dips, are left out.", "A reflectance is a flat surface's at normal incidence, and the colour is that of its mirror reflection in daylight. They and ε are means over polarisations. The film is free-standing and has that mean ε, and the sunlight is AM1.5G. The sphere is far smaller than the wavelength, and a value for a range is a mean over photon energy.", "The lowest plasmon is taken as the first energy at which ε₁ rises through zero with an ε₂ under 2, or under 5 if that zero is sharp. The strongest peak of energy loss can lie far higher. Over 8 eV ε₁ often grazes zero, so the plasmon can be many eV wide, and another zero could have counted. Its energy hasn't been tested against measurement."], "structure": {"cell": {"a": 7.626, "b": 4.602, "c": 12.342, "beta": 100.32}, "sites": [["Pd", "2a", 0, 0, 0], ["Pd", "4i", 0.1803, 0, 0.5832], ["Pd", "4i", 0.253, 0, 0.8351], ["Pd", "4i", 0.4548, 0, 0.2861], ["In", "2d", 0, 0.5, 0.5], ["In", "4i", 0.1153, 0, 0.2939], ["In", "4i", 0.3599, 0, 0.0716]], "relaxed_in": "r²SCAN", "starting_structure": "a calculated one from the Alexandria database"}, "values": {"unscreened_plasma_energy_of_free_electrons_eV": 6.0, "least_unscreened_plasma_energy_over_polarisations_eV": 5.12, "polarisation_of_plasmon_and_onset": "in the direction in which the crystal conducts best", "lowest_plasmon_eV": 11.0, "interband_onset_eV": null, "reflectance_percent": {"450 nm": 45, "550 nm": 56, "633 nm": 63, "650 nm": 66}, "permittivity_at_633_nm": {"ε1": -7.8, "ε2": 9.8}, "interband_ε2": {"0.5 eV": 57, "0.75 eV": 26, "1 eV": 23, "1.25 eV": 18, "1.5 eV": 15, "2 eV": 9.2, "3 eV": 7.8, "5 eV": 6.3}, "plasmonic_quality_−ε1/ε2_at_633_nm": 0.8, "colour_CIELAB": {"L*": 79, "a*": 2, "b*": 10, "C*": 10}, "sunlight_absorbed_by_an_opaque_piece_percent": 32, "daylight_through_a_10_nm_film_percent": 39, "width_of_hyperbolic_range_eV": 0.0, "absorption_of_a_small_sphere_in_water_um2_per_um3": {"400 to 700 nm": 28, "700 to 1350 nm": 4.6}, "mean_interband_ε2_from_800_to_2500_nm": 25}, "ground_state": {"method": "r²SCAN", "program": "dft", "energy_above_hull_meV_per_atom": 98, "magnetic_order": "none"}, "notes_on_the_results": {"notes": ["The free electrons' plasma energy is 6.00 eV (6.9 along b, 5.8 perpendicular to the bc plane and 5.1 along c). The plasmon is given for light polarised in the direction in which the crystal conducts best. That polarisation's ε₁ first rises through zero at 5.89 eV, but with an ε₂ of 4.9 that is too damped to count as a plasmon. With such a loss a zero counts only if its width is under a fifth of its energy, and this one's width is more than that energy. The lowest zero that is sharp, or has little loss, is the plasmon at 11.00 eV.", "For light polarised in the direction in which the crystal conducts best, the ε₂ of the transitions between bands is already over 1 at 0.3 eV, the lowest energy that is looked at, so no onset is given. A clear window, in which it stays under 1 just above the plasmon, is looked for only where the plasmon lies under 5 eV.", "At 633 nm, depending on the polarisation, the reflectance runs from 58 to 67%, a contrast of 9 points.", "The absorption of a small sphere of it in water has no strong, clear peak between 0.5 and 5 eV, but rises to 68 μm² per μm³ by 5 eV. The sphere's plasmon needs ε₁ near −3.5 and a small ε₂.", "From 3.30 eV to 4.95 eV, ε₁ is negative for one polarisation and positive for another, and that is the widest of several such stretches. But to count as hyperbolic it has to be larger in size than ε₂ in both, and no such range is 0.05 eV wide. Within that stretch it comes nearest at 4.70 eV, where ε is −0.75 + 6.7i along b and 0.86 + 7.5i at 31° from a."]}, "run_times": {"this_property": ["r²SCAN single point with independent-particle optics (12 atoms, 300 k-points, 196 bands, k·p interpolation between the k-points): 2.0 min on 16 vCPUs (Intel Xeon)."]}}